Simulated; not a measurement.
{"formula": "Y6Zn2Bi", "space_group": "Immm", "property": "magnetic ground state among collinear orders", "method": {"name": "r²SCAN", "program": "dft", "known_error": "On metals with no moment on V to Ni or in an f shell in our tests, it told rightly whether a magnet has a net moment or is an antiferromagnet in 4 of 7, gave moments to 7 of 18 that have no magnetic order, and made weak magnets' moments several times too large. Its competing phases and elements may have used any of our builds. Put on one zero, their energies agreed within 0.13 meV per atom in nine of ten, but about one magnetic run in fifty ended in another state."}, "notes": ["The values leave out spin–orbit coupling."], "structure": {"cell": {"a": 9.42, "b": 9.732, "c": 11.032}, "sites": [["Y", "8l", 0, 0.2967, 0.2244], ["Y", "8m", 0.1936, 0, 0.1817], ["Y", "8n", 0.2927, 0.3114, 0], ["Zn", "4g", 0, 0.1402, 0], ["Zn", "4i", 0, 0, 0.3842], ["Bi", "2b", 0, 0.5, 0.5], ["Bi", "2d", 0.5, 0, 0.5]], "relaxed_in": "r²SCAN", "starting_structure": "a calculated one from the Alexandria database"}, "values": {"magnetic_order": "none", "kind_of_order_is_decided_in_this_method": true, "net_moment_μB_per_formula_unit": 0.0}, "ground_state": {"method": "r²SCAN", "program": "dft", "energy_above_hull_meV_per_atom": 72}, "notes_on_the_results": {"notes": ["No lower state came from starting with parallel or opposed spins. The first, coarse run had moments, which died in the relaxation."]}}